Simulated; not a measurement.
{"formula": "La6SnP4", "space_group": "Cmcm", "property": "magnetic moments under pressure", "method": {"name": "r²SCAN+rVV10, from cells of slightly less and more volume with the shape and atoms relaxed, at 0 K", "program": "dft", "known_error": "In our tests of r²SCAN on three strongly magnetic metals, the net moment's fall with pressure was within 12% of the measured one in two of them, but three times too small in YFe₂, and in 29 crystals whose d ln m/d ln V was 1 or more, another meta-GGA found no magnetic order in half, and typically differed by a factor of two in the rest."}, "notes": ["The values leave out spin–orbit coupling.", "The remaining notes are on the crystal's structure and ground state.", "r²SCAN+rVV10 can give a metal moments that are too large, or that the real one lacks, and can choose the wrong order."], "caution": "The crystal's structure or ground state is in some doubt; see the notes after the results.", "structure": {"cell": {"a": 4.307, "b": 14.048, "c": 21.86}, "sites": [["La", "4a", 0, 0, 0], ["La", "4c", 0, 0.1648, 0.25], ["La", "8f", 0, 0.2737, 0.5818], ["La", "8f", 0, 0.4572, 0.1595], ["Sn", "4c", 0, 0.8371, 0.25], ["P", "8f", 0, 0.0908, 0.1245], ["P", "8f", 0, 0.3621, 0.0416]], "relaxed_in": "r²SCAN+rVV10", "starting_structure": "a calculated one from the Alexandria database"}, "values": {"log_moment_slope_with_log_volume": 0.84, "hydrostatic_bulk_modulus_GPa": 64.5}, "ground_state": {"method": "r²SCAN+rVV10", "program": "dft", "energy_above_hull_meV_per_atom": 2, "magnetic_order": "ferromagnetic", "kind_of_order_is_decided_in_this_method": false}, "notes_on_the_results": {"notes": ["With 2% less and more volume (steps of 0.02 in ln V), and the shape and atoms relaxed, in the same magnetic order, the pressure changes by +1.34 and −1.24 GPa, which is a bulk modulus of 64.5 GPa. Each 1% of volume changes a by 0.30%, b by 0.34% and c by 0.36%.", "The integral of the spin density's size, which is 0.09 μB per atom, changes by −1.85% when squeezed and by +1.50% when stretched, so d ln m/d ln V is 0.84. The net moment changes by −0.023 and +0.019 μB per formula unit.", "The remaining notes are on the crystal's structure and ground state.", "The magnetic order is undecided, since a rougher run with opposed spins, which are slight within the atomic spheres, ended near or below parallel spins and wasn't followed up."]}, "run_times": {"this_property": ["r²SCAN+rVV10 relaxation in a fixed cell, 6 runs (22 atoms, 160 k-points, spin-polarised): from 1.9 min (1 step) to 5.0 min (4 steps) on 16 vCPUs (Intel Xeon), summing to 23 min."]}}